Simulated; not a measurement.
{"formula": "BaEuI2Br2", "space_group": "P2/c", "property": "electric field gradients and quadrupole couplings", "method": {"name": "r²SCAN+rVV10", "program": "dft", "known_error": "In our tests on 74 crystals, none a known magnet or with a U, 83 quadrupole couplings lay typically 10% from the measured ones, but small ones can be far off, and in four salts with nearly degenerate d orbitals Fe's Mössbauer splittings were mostly 1.6 to 3 times too large."}, "notes": ["The gradients are for atoms at rest. Vzz is the tensor's principal value of largest size. A coupling is the size of eQVzz/h, for the isotope's tabulated quadrupole moment Q (Stone, IAEA, INDC(NDS)-0833, 2021).", "Spin–orbit coupling is left out, which can move the gradients at and beside Eu and I. In our tests it moved some heavy elements' by next to nothing, and Bi's in Bi₂Se₃ by over half.", "We haven't compared a gradient at Eu with measurement, so the known error doesn't cover it.", "The gradients are those of the magnetic state, whose order, uneven filling of the orbitals or slight distortion can give a site a gradient or an asymmetry that the structure's symmetry forbids. Where it makes a site's atoms differ, the largest is given. An NQR line leaves out the hyperfine field of that order, which would split it.", "The remaining notes are on the crystal's structure and ground state.", "r²SCAN can make the volume of a compound of divalent Eu 5% too small.", "r²SCAN puts europium's filled 4f states too high, so the real gap may be much wider than r²SCAN's.", "With spin–orbit coupling a gap in r²SCAN+rVV10 is usually too narrow, so it needn't be nearer the real one than the gap without.", "r²SCAN+rVV10 can choose the wrong magnetic order, or give one to a crystal that really has none."], "caution": "Some of these results are doubtful; see the notes after them.", "structure": {"cell": {"a": 7.688, "b": 8.022, "c": 7.946, "beta": 97.09}, "sites": [["Ba", "2e", 0, 0.25, 0.25], ["Eu", "2f", 0.5, 0.6602, 0.25], ["I", "4g", 0.2527, 0.055, 0.5846], ["Br", "4g", 0.2481, 0.4541, 0.9914]], "relaxed_in": "r²SCAN+rVV10", "starting_structure": "a calculated one, made by putting other elements into a structure from the Materials Project or the Crystallography Open Database and relaxing it with the learned potential PET-OMat"}, "values": {"sites": {"Ba": {"Vzz_1e21_V_per_m2": 2.3, "asymmetry": 0.88, "isotope": "137Ba", "quadrupole_coupling_size_MHz": 13.1, "highest_NQR_line_MHz": 7.35}, "Eu": {"Vzz_1e21_V_per_m2": -5.67, "asymmetry": 0.22, "isotope": "151Eu", "quadrupole_coupling_size_MHz": 124, "highest_NQR_line_MHz": 36.8}, "I": {"Vzz_1e21_V_per_m2": 9.02, "asymmetry": 0.95, "isotope": "127I", "quadrupole_coupling_size_MHz": 150, "highest_NQR_line_MHz": 40.0}, "Br": {"Vzz_1e21_V_per_m2": -4.14, "asymmetry": 0.58, "Vzz_axis": "at 60° to its shortest bond (to Eu)", "isotope": "79Br", "quadrupole_coupling_size_MHz": 30.9, "highest_NQR_line_MHz": 16.3}}}, "ground_state": {"method": "r²SCAN+rVV10", "program": "dft", "energy_above_hull_meV_per_atom": 94, "magnetic_order": "ferromagnetic", "kind_of_order_is_decided_in_this_method": false}, "notes_on_the_results": {"notes": ["By Löwdin's projections, Br's p orbital along the axis of Vzz holds 1.83 electrons, and the two across it 1.80 each on average. These counts move charge from anions to cations, so they compare only between sites with like neighbours, and to about 0.03 electron. In our tests an imbalance of under 0.2 electron followed the gradient poorly.", "Where the asymmetry is near 1, Vzz's sign and axis say little.", "The remaining notes are on the crystal's structure and ground state.", "The magnetic order is undecided, since the lowest states are too close to rank with confidence.", "The gap depends on the order: in r²SCAN+rVV10 and on the same k-points, another state, with opposed spins and no net moment, has a gap that is 0.05 eV wider."]}, "run_times": {"this_property": ["r²SCAN+rVV10 single point with electric field gradients (12 atoms, 96 k-points, spin-polarised): 68 s on 16 vCPUs (Intel Xeon).", "r²SCAN+rVV10 single point (12 atoms, 96 k-points, spin-polarised): 29 s on 16 vCPUs (AMD EPYC).", "Together these used 26 vCPU-minutes."]}}